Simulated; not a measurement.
{"what": "The least recoil energy that knocks MoCl off a surface, as in sputtering and in the ion step of plasma atomic layer etching", "surface": "bare Mo(110), then modified (added Cl: 3 in the cell, or 3.6 per nm²)", "kick": "It's given to the group MoCl, led by its Mo, with ligands that it shared with its neighbours, along the outward normal. All its atoms get the same velocity, whereas a real collision usually hits one. Of a recoil of the Mo alone, only 73% would be the motion of the group as a whole, so its threshold could be quite different.", "series": "Other records change the material, its ending, the modifier, its coverage, the kicked atoms or the angle.", "method": "Born–Oppenheimer molecular dynamics in plane-wave PAW DFT, with r²SCAN in VASP, a cutoff of 400 eV and no dipole correction. It has a shifted 2×2 mesh, Gaussian smearing of 0.2 eV, whose free energy it follows, and the PAW files Cl and Mo.", "search": "The kicked atoms are given one common velocity, and the rest start still, at 0 K. Velocity Verlet moves them on VASP's forces, with no thermostat and a time step that keeps each move under about 0.1 Å. As bonds stretch, the electrons are solved again from spin-polarised starts, and a lower state is taken. A trial near the threshold then goes back to about where that state became the lower. The energy that it still gains is added to the outward motion of the kicked atoms and their ligands. A trial ends once the leading atom has turned back, or has come clear, with whatever it carries, by 2.5 Å more than the covalent radii's sum and at least 4 Å, or by 0.8 Å less once it's over the whole slab and pulled by under 0.2 eV/Å. One that does neither in 1.6 ps or 700 steps, or that nears the slab's next image, counts as not leaving. One that is clear counts as leaving if it has energy to spare. That is its kinetic energy along the normal, less the binding that remains and the numerical drift of the total energy, of which a hot molecule, or one with atoms that weren't kicked, is charged only its rise's share. The binding comes from the slab and the fragment calculated apart, each neutral and as it stands. Kicks are tried until one that takes it off and one that doesn't lie within 6%. That assumes that a stronger kick never does less, which can fail where the atom runs into others or can take them with it. Where that seemed likely, a weaker kick was tried too.", "limits": "This is one site and one direction, and counts only the first flight. What leaves is taken to be neutral, and the electrons stay in their lowest state that was found. Their total spin is free to change, which a real flight may be too quick for, and would then cost more. There are no vibrations, which would spread the threshold, and no spin–orbit coupling, which would lower it for a heavy open-shell atom. It isn't the ion energy at which sputtering begins, since an ion passes on only part of its energy, and that has to be turned outwards.", "check_against_measurements": "Three thresholds in r²SCAN were checked against electron-beam damage. A threshold's largest part is the energy to free an atom, which was checked by 24 elements' cohesive energies, without zero-point or spin–orbit terms. In r²SCAN those are a mean of 0.36 eV (6%) off, and the differences between elements 0.51 eV (25%), of which 94% have the right sign. The three thresholds meet the marks that were set beforehand, but those differences miss theirs, of 20%, so a comparison between elemental solids is rough. Mo's own cohesive energy is 5.70 eV, 16.5% under the measured one (Kittel, 2005). Its bonds to other elements weren't checked.", "slab": "Mo₆₀Cl₃, over 84 Å². The slab was cut from the bulk crystal, with 5 atomic layers. The lowest 2 are held at the bulk's places. The modified layer is the lowest, in r²SCAN+rVV10 in our DFT code, of those that learned potentials proposed after 7,718 trial structures. A plasma leaves a layer that is less ordered, and often thicker. Its lattice is r²SCAN+rVV10's, from our DFT code. Its free atoms were relaxed in r²SCAN in VASP, to a largest force of 0.04 eV/Å.", "threshold_in_r²SCAN": {"eV": 9.12, "between_eV": [9.103, 9.604], "found": "where the spare energy vanishes, by interpolation", "the_Mo_leaves_just_above_it_as": "MoCl", "ratio_to_the_frozen_removal_energy": 1.07}, "the_kicked_atoms": {"about": "In r²SCAN, before the kick. Bonds are judged by distance, up to 1.25 times the covalent radii's sum, but none is counted between a compound's cations, and only one for an H on a non-metal. Bader's charges scatter by about 0.1 e between like atoms.", "kicked_mass_Da": 131.4, "depth_of_the_Mo_under_the_highest_atom_Å": 1.92, "bonds_to_the_rest_Å": {"Mo–Mo": [2.57, 2.66, 2.68, 2.73, 2.75, 2.85, 3.04, 3.13, 3.15, 3.15], "Cl–Mo": [2.5, 2.62]}, "bonds_within_the_group_Å": {"Mo–Cl": [2.58]}, "Bader_charges_e": {"the_kicked_Mo": 0.12, "the_whole_group": -0.5, "mean_of_the_atoms_that_hold_it": {"Mo": 0.08}}}, "frozen_removal_energy": {"about": "The energy to take the kicked atoms far away with every atom frozen, theirs and the slab's, as single points on the r²SCAN structure. The slab and the free atoms are each neutral, and each the lowest that a few starting spins led to. The other methods start from r²SCAN's electronic states, and only rVV10 has long-range dispersion. Nothing relaxes, so it's more than a desorption energy.", "eV": {"r²SCAN": 8.55, "r²SCAN+rVV10": 9.11, "PBEsol": 10.12, "RPBE": 7.74}, "the_methods": "agree that it costs energy", "spread_eV": 2.39, "spread_%_of_r²SCAN's": 27.9, "moments_in_r²SCAN_μB": {"free MoCl": 5, "the slab that is left": 0.0}}, "trials_in_r²SCAN": [{"kick_eV": 9.103, "outcome": "MoCl comes clear, but would fall back", "after_fs": 332, "steps_calculated": 90, "highest_rise_of_the_group's_centre_Å": 4.6, "kinetic_energy_along_the_normal_eV": 0.11, "binding_that_remains_eV": 0.14, "spare_eV": -0.02, "gained_by_changes_of_spin_state_eV": 0.02, "drift_of_the_total_energy_%_of_the_kick": 0.0}, {"kick_eV": 9.604, "outcome": "MoCl leaves", "after_fs": 253, "steps_calculated": 74, "highest_rise_of_the_group's_centre_Å": 4.68, "kinetic_energy_along_the_normal_eV": 0.57, "binding_that_remains_eV": 0.12, "spare_eV": 0.45, "gained_by_changes_of_spin_state_eV": 0.02, "drift_of_the_total_energy_%_of_the_kick": 0.1}, {"kick_eV": 12.27, "outcome": "MoCl leaves", "after_fs": 168, "steps_calculated": 64, "highest_rise_of_the_group's_centre_Å": 4.9, "kinetic_energy_along_the_normal_eV": 3.32, "binding_that_remains_eV": 0.11, "spare_eV": 3.21, "gained_by_changes_of_spin_state_eV": 0.02, "drift_of_the_total_energy_%_of_the_kick": 0.0}], "the_slowest_flight_that_left": {"about": "In r²SCAN, after the kick of 9.604 eV. The rise, the kinetic energy and the pull are along the normal, for the centre of mass of the kicked atoms with any ligands that hung on them, less any that have broken away. Their moment is that within the PAW spheres, which hold only part of it.", "columns": ["fs", "rise_Å", "kinetic_energy_eV", "the_cell's_potential_energy_eV", "pull_back_eV_per_Å", "moment_μB"], "rows": [[15.01, 0.55, 8.38, 1.21, 3.23, 0.0], [30.72, 1.07, 6.68, 2.76, 3.51, 0.0], [48.08, 1.58, 5.14, 4.09, 2.5, 2.76], [64.49, 2.01, 4.13, 5.14, 2.29, 3.18], [86.3, 2.51, 3.03, 6.08, 2.08, 3.55], [113.36, 3.02, 2.04, 7.16, 1.75, 3.84], [146.63, 3.54, 1.27, 7.64, 1.2, 3.92], [186.82, 4.03, 0.83, 7.84, 0.6, 3.93], [235.14, 4.52, 0.61, 8.23, 0.27, 4.06]], "hardest_pull_eV_per_Å": 3.51, "at_a_rise_of_Å": 1.07, "as_MoCl_comes_clear": {"angle_from_the_normal_deg": 11, "kinetic_energy_of_its_sideways_motion_eV": 0.02, "kinetic_energy_of_its_rotation_and_vibration_eV": 0.54, "kinetic_energy_of_the_slab_eV": 0.33, "largest_move_of_an_atom_of_the_slab_Å": 0.24}}, "tests_of_the_method": {"The frozen removal energy in r²SCAN on a shifted 4×4 mesh": {"eV": 8.56, "difference_eV": 0.02, "difference_%": 0.2}}, "structure": {"about": "In Å, with atoms counted from 0.", "cell": [[10.428, 0.0, 0.0], [-3.792, 8.044, 0.0], [0.0, 0.0, 24.8]], "symbols": ["Mo", "Mo", "Mo", "Mo", "Mo", "Mo", "Mo", "Mo", "Mo", "Mo", "Mo", "Mo", "Mo", "Mo", "Mo", "Mo", "Mo", "Mo", "Mo", "Mo", "Mo", "Mo", "Mo", "Mo", "Mo", "Mo", "Mo", "Mo", "Mo", "Mo", "Mo", "Mo", "Mo", "Mo", "Mo", "Mo", "Cl", "Mo", "Mo", "Mo", "Mo", "Mo", "Mo", "Mo", "Mo", "Mo", "Mo", "Mo", "Mo", "Mo", "Mo", "Mo", "Mo", "Mo", "Mo", "Mo", "Mo", "Mo", "Mo", "Mo", "Mo", "Cl", "Cl"], "positions": [[-0.474, 4.692, 2.0], [0.0, 7.373, 2.0], [1.422, 0.67, 2.0], [1.896, 3.352, 2.0], [2.37, 6.033, 2.0], [4.266, 2.011, 2.0], [4.74, 4.692, 2.0], [5.214, 7.373, 2.0], [6.636, 0.67, 2.0], [7.11, 3.352, 2.0], [-2.844, 6.033, 2.0], [-0.948, 2.011, 2.0], [0.948, 5.362, 4.223], [5.214, 0.0, 4.223], [2.844, 1.341, 4.223], [3.318, 4.022, 4.223], [3.792, 6.703, 4.223], [5.688, 2.681, 4.223], [6.162, 5.362, 4.223], [0.0, 0.0, 4.223], [8.058, 1.341, 4.223], [-1.896, 4.022, 4.223], [-1.422, 6.703, 4.223], [0.474, 2.681, 4.223], [2.37, 6.029, 6.45], [6.638, 0.668, 6.447], [4.265, 2.008, 6.458], [4.74, 4.697, 6.45], [3.783, 6.706, 8.697], [8.062, 1.34, 8.681], [5.706, 2.68, 8.672], [6.163, 5.366, 8.704], [5.197, 7.427, 10.811], [-0.953, 2.038, 10.776], [7.141, 3.281, 10.836], [-2.892, 6.124, 10.857], [-3.953, 4.725, 12.768], [7.104, 3.357, 6.453], [11.378, -2.009, 6.444], [9.007, -0.67, 6.449], [9.477, 2.014, 6.448], [8.519, 4.04, 8.693], [12.806, -1.323, 8.671], [10.439, -0.014, 8.658], [10.908, 2.664, 8.7], [9.972, 4.687, 10.778], [3.8, -0.764, 10.766], [11.858, 0.598, 10.832], [1.882, 3.457, 10.854], [8.054, 8.712, 6.45], [12.33, 3.346, 6.447], [9.955, 4.692, 6.446], [10.426, 7.375, 6.441], [9.481, 9.391, 8.698], [13.727, 4.013, 8.692], [11.362, 5.338, 8.653], [11.864, 8.031, 8.699], [10.918, 9.978, 10.827], [4.777, 4.677, 10.787], [12.853, 5.966, 10.859], [2.769, 8.8, 10.863], [3.47, 7.341, 12.774], [2.551, 1.971, 12.751]], "held_atoms": [0, 1, 2, 3, 4, 5, 6, 7, 8, 9, 10, 11, 12, 13, 14, 15, 16, 17, 18, 19, 20, 21, 22, 23], "kicked_atoms": [59, 61], "direction_of_the_kick": [0, 0, 1], "moves_of_over_0.2_Å_by_the_end_of_the_trial_at_9.604_eV": {"Mo 47": [0.12, -0.09, 0.19], "Mo 59": [0.23, 0.81, 4.65], "Cl 61": [-1.3, -1.51, 4.78]}}, "run_times": ["r²SCAN relaxation in VASP (63 atoms): 1,033 s on 32 vCPUs (Intel Xeon).", "single point in VASP (r²SCAN), 7 runs (61 to 63 atoms): 247 to 1,527 s each on 32 vCPUs (AMD EPYC, Intel Xeon).", "single points of a free atom or molecule in VASP, in several spin states (r²SCAN), 4 runs (2 atoms): 199 to 697 s each on 16 vCPUs (AMD EPYC, Intel Xeon).", "a leg of a r²SCAN trajectory in VASP, 10 runs (63 atoms): 1,657 to 5,531 s each on 32 vCPUs (AMD EPYC, Intel Xeon).", "single points in VASP (r²SCAN, r²SCAN+rVV10, PBEsol, RPBE), 2 runs (61 to 63 atoms): 351 to 362 s each on 32 vCPUs (AMD EPYC).", "single points of a free atom or molecule in VASP, in several spin states (r²SCAN, r²SCAN+rVV10, PBEsol, RPBE) (2 atoms): 207 s on 16 vCPUs (AMD EPYC).", "r²SCAN single point in VASP, with Bader's charges by critic2 (63 atoms): 159 s on 32 vCPUs (AMD EPYC)."]}